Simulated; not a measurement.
{"formula": "Li2TiCl6", "space_group": "R-3", "property": "Bader charges", "method": {"name": "r²SCAN+rVV10, with Bader's analysis of the density", "program": "our DFT code", "known_error": "In our tests on over 100 crystals, our DFT code's and VASP's mean charges of an element differed by 0.01 e in the median, and by about 0.3 e at most, in perchlorates, where our DFT code's match a calculation with all the electrons."}, "notes": ["A Bader charge is not an oxidation state: in a salt it's usually smaller, and in an alloy it also counts how the atoms share the space.", "Our own script averages the atoms' charges, and gives any maximum of the density on a bond between two like atoms of a non-metal or metalloid to those atoms.", "The remaining notes are on the crystal's structure and ground state.", "The gap of a halide in r²SCAN+rVV10 is typically 25 to 35% too narrow, by our tests."], "values": {"mean_charges_e": {"Li": 0.91, "Ti": 2.12, "Cl": -0.66}, "mean_basin_volumes_Å3": {"Li": 3.5, "Ti": 8.2, "Cl": 28.8}}, "structure": {"cell": {"a": 6.157, "c": 17.191}, "sites": [["Li", "6c", 0, 0, 0.3324], ["Ti", "3a", 0, 0, 0], ["Cl", "18f", 0.0023, 0.3131, 0.0788]], "relaxed_in": "r²SCAN+rVV10", "starting_structure": "a calculated one, made by putting other elements into a structure from the Materials Project or the Crystallography Open Database and relaxing it with the learned potential PET-OMat"}, "ground_state": {"method": "r²SCAN+rVV10", "program": "our DFT code", "energy_above_hull_meV_per_atom": 0, "magnetic_order": "none"}, "run_times": {"this_property": ["Our DFT code, r²SCAN+rVV10 single point with Bader charges (9 atoms, 6×6×6 k-mesh): 30 s on 4 vCPUs (Intel Xeon)."]}}